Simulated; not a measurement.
{"formula": "PtBi", "space_group": "P6_3/mmc", "property": "surface energy and work function", "of": {"face": "(1 1 -2 0)", "termination": "PtBi, with PtBi at 2.19 Å beneath it as cut"}, "method": {"name": "r²SCAN on a slab", "program": "dft", "known_error": "In our r²SCAN tests, work functions were 0.2 eV too low on average and up to 0.7 (37 faces of 16 crystals), and five elements' mean surface energies within 21% of measurement; compounds' are untested."}, "notes": ["The surface stress is rough: in our test on one face of a metal, it went from 0.8 to 1.9 N/m with the mesh and the thickness.", "The cut breaks 19.0 Pt–Bi (2.88 Å) bonds per nm², for the two new faces together.", "The slab is bare and stoichiometric. A learned potential (PET-OMat) chose its cut and starting positions, from which r²SCAN relaxed it. A reconstruction may have been missed, and no other thickness was tried.", "The values leave out spin–orbit coupling."], "caution": "The crystal's structure or ground state is in some doubt; see the notes after the results.", "structure": {"cell": {"a": 4.381, "c": 5.539}, "sites": [["Pt", "2a", 0, 0, 0], ["Bi", "2c", "1/3", "2/3", 0.25]], "relaxed_in": "r²SCAN", "starting_structure": "a measured one from the Crystallography Open Database", "slab": {"atoms": 28, "thickness_A": 15.3, "surface_cell": {"a": 5.54, "b": 7.59, "gamma": 90.0}}}, "values": {"surface_energy_J_per_m2": 0.68, "work_function_eV": 4.37, "tensile_surface_stress_averaged_over_directions_N_per_m": 0.6, "outer_atoms_move_out_from_slab_middle_A": {"Bi": 0.04, "Pt": -0.34}}, "ground_state": {"method": "r²SCAN", "program": "dft", "energy_above_hull_meV_per_atom": 0, "magnetic_order": "none"}, "notes_on_the_results": {"notes": ["The remaining notes are on the crystal's structure and ground state.", "Learned potentials relaxed some other structures of this formula and put them higher, and DFT didn't calculate them, so one may still be lower."]}, "run_times": {"this_property": ["The learned potential PET-OMat, first guess at the structure, which DFT may not use (4 atoms): 9 s on 4 vCPUs (AMD EPYC).", "The learned potential PET-OMat, screening and relaxations of candidate slabs, 3 runs (at most 112 atoms): from 28 s (1 face) to 83 s (13 faces) on 16 vCPUs, summing to 2.4 min.", "r²SCAN relaxation in a fixed cell, 4 runs (cell with vacuum): from 16 s (12 atoms, 81 k-points, 5 steps) to 75 s (24 atoms, 45 k-points, 5 steps) on 16 vCPUs (AMD EPYC), summing to 2.5 min.", "r²SCAN single point, 4 runs: from 14 s (8 atoms, 1,248 k-points) to 1.8 min (24 atoms, 104 k-points, cell with vacuum) on 16 vCPUs (AMD EPYC), summing to 3.1 min.", "r²SCAN single point, 4 runs: from 18 s (4 atoms, 2,028 k-points) to 49 s (4 atoms, 2,400 k-points) on 4 vCPUs (AMD EPYC), summing to 2.2 min.", "Together these used 2.3 vCPU-hours.", "These runs were for 4 cuts of its faces together."]}}